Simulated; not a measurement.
{"series": "Core levels of the products of the adsorption of HfCp(NMe2)3 on the metals, nitrides and oxides that meet in selective deposition", "what_changes": "the surface", "about": "These values are gathered from the members' own records, and the series may have further members that aren't given here. A pair of members is compared in the methods that have both. The methods disagree on it if two put it in opposite orders, each by more than any stated margin, and it's otherwise too close to tell if one is within that margin. Signs are counted likewise. A percentage is null where the mean size is within the margin. Agreement between methods doesn't show that they're right.", "quantities": [{"quantity": "Hf 4f7/2 binding energy from the Fermi level, in eV", "methods_and_checks": ["Plane-wave PAW DFT in VASP 6.6.1, as the difference of total energies with and without a core hole, corrected on a surface for the hole's periodic images. Each functional takes the same structure, which r²SCAN+rVV10 in our DFT code relaxed, mostly from a learned potential's proposal. Each element's binding energies are tied to one measured line, so the functionals' agreement on their size shows little, and it's their changes between members that test them. The runs have a frozen core, and on our test molecules r²SCAN's 2p shifts of Al, Si, P and S were on average 6 to 7% larger than all-electron PySCF's, by up to 0.6 eV, and some metals' were off by as large a share or more. A small shift whose initial- and final-state parts nearly cancel can be off by a larger one. A member with unlike atoms of an element gives the sort that its note names. Unless the quantity names an element, that atom can be of another element from one member to the next, as the one that binds comes first. Outside metals each face has its own zero, its vacuum level, so a change of binding energy between faces includes that of their potentials, and spectra wouldn't show it as it stands. Members can differ in their site and coverage, and their own records have the known errors."], "members": [{"member": "Mo(110), with half a layer of O in threefold hollows (2×1)", "note": "4f7/2 of Hf in C9H17HfN2, bonded to 2 N and 5 C, and to 2 O of the surface; its sort is unchecked against measurements", "r²SCAN": 16.01, "RPBE": 15.86, "PBEsol": 15.72}, {"member": "TiN(111), with a full layer of O in the places of the next N, and H on one O in three", "note": "4f7/2 of Hf in C11H24HfN3 (which has no bond to the surface), bonded to 3 N and 5 C; its own record has a doubt; its sort is unchecked against measurements", "r²SCAN": 16.65, "RPBE": 16.47, "PBEsol": 16.33}], "agreement": {"margin": 0.1, "all methods": {"on_each_member's_sign": {"agree": 2, "disagree": 0}, "on_each_pair's_order": {"agree": 1, "disagree": 0}}, "RPBE against r²SCAN": {"on_each_member's_sign": {"agree": 2, "disagree": 0}, "on_each_pair's_order": {"agree": 1, "disagree": 0}, "mean_difference": -0.165, "mean_absolute_difference_as_percent_of_the_mean_size": 1.0, "mean_absolute_difference_in_changes_between_members_as_percent_of_their_mean_size": 4.7}, "PBEsol against r²SCAN": {"on_each_member's_sign": {"agree": 2, "disagree": 0}, "on_each_pair's_order": {"agree": 1, "disagree": 0}, "mean_difference": -0.305, "mean_absolute_difference_as_percent_of_the_mean_size": 1.9, "mean_absolute_difference_in_changes_between_members_as_percent_of_their_mean_size": 4.7}}}, {"quantity": "shift from free HfCp(NMe2)3's Hf bonded to 3 N and 5 C, in eV", "methods_and_checks": ["Plane-wave PAW DFT in VASP 6.6.1, as the difference of total energies with and without a core hole, corrected on a surface for the hole's periodic images. Each functional takes the same structure, which r²SCAN+rVV10 in our DFT code relaxed, mostly from a learned potential's proposal. Each element's binding energies are tied to one measured line, so the functionals' agreement on their size shows little, and it's their changes between members that test them. The runs have a frozen core, and on our test molecules r²SCAN's 2p shifts of Al, Si, P and S were on average 6 to 7% larger than all-electron PySCF's, by up to 0.6 eV, and some metals' were off by as large a share or more. A small shift whose initial- and final-state parts nearly cancel can be off by a larger one. A member with unlike atoms of an element gives the sort that its note names. Unless the quantity names an element, that atom can be of another element from one member to the next, as the one that binds comes first. Outside metals each face has its own zero, its vacuum level, so a change of binding energy between faces includes that of their potentials, and spectra wouldn't show it as it stands. Members can differ in their site and coverage, and their own records have the known errors."], "members": [{"member": "Mo(110), with half a layer of O in threefold hollows (2×1)", "note": "4f7/2 of Hf in C9H17HfN2, bonded to 2 N and 5 C, and to 2 O of the surface; counted from free HfCp(NMe2)3's Hf bonded to 3 N and 5 C; its sort is unchecked against measurements", "r²SCAN": 0.66, "RPBE": 0.53, "PBEsol": 0.71}, {"member": "TiN(111), with a full layer of O in the places of the next N, and H on one O in three", "note": "4f7/2 of Hf in C11H24HfN3 (which has no bond to the surface), bonded to 3 N and 5 C; counted from free HfCp(NMe2)3's Hf bonded to 3 N and 5 C; its own record has a doubt; its sort is unchecked against measurements", "r²SCAN": -0.31, "RPBE": -0.42, "PBEsol": -0.28}, {"member": "amorphous SiO₂ with 4.1 OH per nm²", "note": "4f7/2 of Hf in C11H24HfN3, bonded to 3 N and 5 C, and to O of the surface; counted from free HfCp(NMe2)3's Hf bonded to 3 N and 5 C; its sort is unchecked against measurements", "r²SCAN": 0.75, "HSE06": 0.77, "PBEsol": 0.69}], "agreement": {"margin": 0.1, "all methods": {"on_each_member's_sign": {"agree": 3, "disagree": 0}, "on_each_pair's_order": {"agree": 2, "disagree": 0, "too_close_to_tell": 1}}, "PBEsol against r²SCAN": {"on_each_member's_sign": {"agree": 3, "disagree": 0}, "on_each_pair's_order": {"agree": 2, "disagree": 0, "too_close_to_tell": 1}, "mean_difference": 0.00667, "mean_absolute_difference_as_percent_of_the_mean_size": 8.1, "mean_absolute_difference_in_changes_between_members_as_percent_of_their_mean_size": 10.4}, "RPBE against r²SCAN": {"on_each_member's_sign": {"agree": 2, "disagree": 0}, "on_each_pair's_order": {"agree": 1, "disagree": 0}, "mean_difference": -0.12, "mean_absolute_difference_as_percent_of_the_mean_size": 24.7, "mean_absolute_difference_in_changes_between_members_as_percent_of_their_mean_size": 2.1}}}, {"quantity": "N 1s binding energy from the Fermi level, in eV", "methods_and_checks": ["Plane-wave PAW DFT in VASP 6.6.1, as the difference of total energies with and without a core hole, corrected on a surface for the hole's periodic images. Each functional takes the same structure, which r²SCAN+rVV10 in our DFT code relaxed, mostly from a learned potential's proposal. Each element's binding energies are tied to one measured line, so the functionals' agreement on their size shows little, and it's their changes between members that test them. The runs have a frozen core, and on our test molecules r²SCAN's 2p shifts of Al, Si, P and S were on average 6 to 7% larger than all-electron PySCF's, by up to 0.6 eV, and some metals' were off by as large a share or more. A small shift whose initial- and final-state parts nearly cancel can be off by a larger one. A member with unlike atoms of an element gives the sort that its note names. Unless the quantity names an element, that atom can be of another element from one member to the next, as the one that binds comes first. Outside metals each face has its own zero, its vacuum level, so a change of binding energy between faces includes that of their potentials, and spectra wouldn't show it as it stands. Members can differ in their site and coverage, and their own records have the known errors."], "members": [{"member": "Mo(110), with half a layer of O in threefold hollows (2×1)", "note": "1s of N in C2H6N, bonded to 2 C, and to 2 Mo of the surface; its sort is unchecked against measurements", "r²SCAN": 398.33, "RPBE": 398.4, "PBEsol": 398.57}, {"member": "TiN(111), with a full layer of O in the places of the next N, and H on one O in three", "note": "1s of N in C11H24HfN3 (which has no bond to the surface), bonded to H, 2 C and Hf; its own record has a doubt; its sort is unchecked against measurements. With a hole in every cell the work function is under 2 eV, so the species probably draws too many electrons.", "r²SCAN": 401.54, "RPBE": 401.49, "PBEsol": 401.45}], "agreement": {"margin": 0.1, "all methods": {"on_each_member's_sign": {"agree": 2, "disagree": 0}, "on_each_pair's_order": {"agree": 1, "disagree": 0}}, "RPBE against r²SCAN": {"on_each_member's_sign": {"agree": 2, "disagree": 0}, "on_each_pair's_order": {"agree": 1, "disagree": 0}, "mean_difference": 0.01, "mean_absolute_difference_as_percent_of_the_mean_size": 0.0, "mean_absolute_difference_in_changes_between_members_as_percent_of_their_mean_size": 3.7}, "PBEsol against r²SCAN": {"on_each_member's_sign": {"agree": 2, "disagree": 0}, "on_each_pair's_order": {"agree": 1, "disagree": 0}, "mean_difference": 0.075, "mean_absolute_difference_as_percent_of_the_mean_size": 0.0, "mean_absolute_difference_in_changes_between_members_as_percent_of_their_mean_size": 10.3}}}, {"quantity": "shift from free HfCp(NMe2)3's N bonded to 2 C and Hf, in eV", "methods_and_checks": ["Plane-wave PAW DFT in VASP 6.6.1, as the difference of total energies with and without a core hole, corrected on a surface for the hole's periodic images. Each functional takes the same structure, which r²SCAN+rVV10 in our DFT code relaxed, mostly from a learned potential's proposal. Each element's binding energies are tied to one measured line, so the functionals' agreement on their size shows little, and it's their changes between members that test them. The runs have a frozen core, and on our test molecules r²SCAN's 2p shifts of Al, Si, P and S were on average 6 to 7% larger than all-electron PySCF's, by up to 0.6 eV, and some metals' were off by as large a share or more. A small shift whose initial- and final-state parts nearly cancel can be off by a larger one. A member with unlike atoms of an element gives the sort that its note names. Unless the quantity names an element, that atom can be of another element from one member to the next, as the one that binds comes first. Outside metals each face has its own zero, its vacuum level, so a change of binding energy between faces includes that of their potentials, and spectra wouldn't show it as it stands. Members can differ in their site and coverage, and their own records have the known errors."], "members": [{"member": "Mo(110), with half a layer of O in threefold hollows (2×1)", "note": "1s of N in C2H6N, bonded to 2 C, and to 2 Mo of the surface; counted from free HfCp(NMe2)3's N bonded to 2 C and Hf (the mean of 3 such atoms, at 402.88 eV in r²SCAN, which lie from 402.71 to 402.98); its sort is unchecked against measurements", "r²SCAN": 0.55, "RPBE": 0.48, "PBEsol": 0.65}, {"member": "TiN(111), with a full layer of O in the places of the next N, and H on one O in three", "note": "1s of N in C11H24HfN3 (which has no bond to the surface), bonded to H, 2 C and Hf; counted from free HfCp(NMe2)3's N bonded to 2 C and Hf (the mean of 3 such atoms, at 402.88 eV in r²SCAN, which lie from 402.71 to 402.98); its own record has a doubt; its sort is unchecked against measurements. With a hole in every cell the work function is under 2 eV, so the species probably draws too many electrons.", "r²SCAN": 2.14, "RPBE": 2.02, "PBEsol": 1.93}, {"member": "amorphous SiO₂ with 4.1 OH per nm²", "note": "1s of N in C11H24HfN3, bonded to H, 2 C and Hf; counted from free HfCp(NMe2)3's N bonded to 2 C and Hf (the mean of 3 such atoms, at 402.88 eV in r²SCAN, which lie from 402.71 to 402.98); its sort is unchecked against measurements", "r²SCAN": 2.17, "HSE06": 2.24, "PBEsol": 1.99}], "agreement": {"margin": 0.1, "all methods": {"on_each_member's_sign": {"agree": 3, "disagree": 0}, "on_each_pair's_order": {"agree": 2, "disagree": 0, "too_close_to_tell": 1}}, "PBEsol against r²SCAN": {"on_each_member's_sign": {"agree": 3, "disagree": 0}, "on_each_pair's_order": {"agree": 2, "disagree": 0, "too_close_to_tell": 1}, "mean_difference": -0.0967, "mean_absolute_difference_as_percent_of_the_mean_size": 10.1, "mean_absolute_difference_in_changes_between_members_as_percent_of_their_mean_size": 19.1}, "RPBE against r²SCAN": {"on_each_member's_sign": {"agree": 2, "disagree": 0}, "on_each_pair's_order": {"agree": 1, "disagree": 0}, "mean_difference": -0.095, "mean_absolute_difference_as_percent_of_the_mean_size": 7.1, "mean_absolute_difference_in_changes_between_members_as_percent_of_their_mean_size": 3.1}}}, {"quantity": "C 1s binding energy from the Fermi level, in eV", "methods_and_checks": ["Plane-wave PAW DFT in VASP 6.6.1, as the difference of total energies with and without a core hole, corrected on a surface for the hole's periodic images. Each functional takes the same structure, which r²SCAN+rVV10 in our DFT code relaxed, mostly from a learned potential's proposal. Each element's binding energies are tied to one measured line, so the functionals' agreement on their size shows little, and it's their changes between members that test them. The runs have a frozen core, and on our test molecules r²SCAN's 2p shifts of Al, Si, P and S were on average 6 to 7% larger than all-electron PySCF's, by up to 0.6 eV, and some metals' were off by as large a share or more. A small shift whose initial- and final-state parts nearly cancel can be off by a larger one. A member with unlike atoms of an element gives the sort that its note names. Unless the quantity names an element, that atom can be of another element from one member to the next, as the one that binds comes first. Outside metals each face has its own zero, its vacuum level, so a change of binding energy between faces includes that of their potentials, and spectra wouldn't show it as it stands. Members can differ in their site and coverage, and their own records have the known errors."], "members": [{"member": "Mo(110), with half a layer of O in threefold hollows (2×1)", "note": "1s of C in C2H6N, bonded to 3 H and N; its sort is unchecked against measurements", "r²SCAN": 285.24, "RPBE": 285.22, "PBEsol": 285.18}, {"member": "TiN(111), with a full layer of O in the places of the next N, and H on one O in three", "note": "1s of C in C11H24HfN3 (which has no bond to the surface), bonded to 3 H and N; its own record has a doubt; its sort is unchecked against measurements. With a hole in every cell the work function is under 2 eV, so the species probably draws too many electrons.", "r²SCAN": 287.33, "RPBE": 287.22, "PBEsol": 287.12}], "agreement": {"margin": 0.1, "all methods": {"on_each_member's_sign": {"agree": 2, "disagree": 0}, "on_each_pair's_order": {"agree": 1, "disagree": 0}}, "RPBE against r²SCAN": {"on_each_member's_sign": {"agree": 2, "disagree": 0}, "on_each_pair's_order": {"agree": 1, "disagree": 0}, "mean_difference": -0.065, "mean_absolute_difference_as_percent_of_the_mean_size": 0.0, "mean_absolute_difference_in_changes_between_members_as_percent_of_their_mean_size": 4.3}, "PBEsol against r²SCAN": {"on_each_member's_sign": {"agree": 2, "disagree": 0}, "on_each_pair's_order": {"agree": 1, "disagree": 0}, "mean_difference": -0.135, "mean_absolute_difference_as_percent_of_the_mean_size": 0.0, "mean_absolute_difference_in_changes_between_members_as_percent_of_their_mean_size": 7.2}}}, {"quantity": "shift from free HfCp(NMe2)3's C bonded to 3 H and N, in eV", "methods_and_checks": ["Plane-wave PAW DFT in VASP 6.6.1, as the difference of total energies with and without a core hole, corrected on a surface for the hole's periodic images. Each functional takes the same structure, which r²SCAN+rVV10 in our DFT code relaxed, mostly from a learned potential's proposal. Each element's binding energies are tied to one measured line, so the functionals' agreement on their size shows little, and it's their changes between members that test them. The runs have a frozen core, and on our test molecules r²SCAN's 2p shifts of Al, Si, P and S were on average 6 to 7% larger than all-electron PySCF's, by up to 0.6 eV, and some metals' were off by as large a share or more. A small shift whose initial- and final-state parts nearly cancel can be off by a larger one. A member with unlike atoms of an element gives the sort that its note names. Unless the quantity names an element, that atom can be of another element from one member to the next, as the one that binds comes first. Outside metals each face has its own zero, its vacuum level, so a change of binding energy between faces includes that of their potentials, and spectra wouldn't show it as it stands. Members can differ in their site and coverage, and their own records have the known errors."], "members": [{"member": "Mo(110), with half a layer of O in threefold hollows (2×1)", "note": "1s of C in C2H6N, bonded to 3 H and N; counted from free HfCp(NMe2)3's C bonded to 3 H and N; its sort is unchecked against measurements", "r²SCAN": -0.42, "RPBE": -0.54, "PBEsol": -0.4}, {"member": "TiN(111), with a full layer of O in the places of the next N, and H on one O in three", "note": "1s of C in C11H24HfN3 (which has no bond to the surface), bonded to 3 H and N; counted from free HfCp(NMe2)3's C bonded to 3 H and N; its own record has a doubt; its sort is unchecked against measurements. With a hole in every cell the work function is under 2 eV, so the species probably draws too many electrons.", "r²SCAN": 0.06, "RPBE": -0.1, "PBEsol": -0.05}, {"member": "amorphous SiO₂ with 4.1 OH per nm²", "note": "1s of C in C11H24HfN3, bonded to 3 H and N; counted from free HfCp(NMe2)3's C bonded to 3 H and N; its sort is unchecked against measurements", "r²SCAN": -0.32, "HSE06": -0.33, "PBEsol": -0.34}], "agreement": {"margin": 0.1, "all methods": {"on_each_member's_sign": {"agree": 2, "disagree": 0, "too_close_to_tell": 1}, "on_each_pair's_order": {"agree": 2, "disagree": 0, "too_close_to_tell": 1}}, "PBEsol against r²SCAN": {"on_each_member's_sign": {"agree": 2, "disagree": 0, "too_close_to_tell": 1}, "on_each_pair's_order": {"agree": 2, "disagree": 0, "too_close_to_tell": 1}, "mean_difference": -0.0367, "mean_absolute_difference_as_percent_of_the_mean_size": 18.7, "mean_absolute_difference_in_changes_between_members_as_percent_of_their_mean_size": 27.1}, "RPBE against r²SCAN": {"on_each_member's_sign": {"agree": 1, "disagree": 0, "too_close_to_tell": 1}, "on_each_pair's_order": {"agree": 1, "disagree": 0}, "mean_difference": -0.14, "mean_absolute_difference_as_percent_of_the_mean_size": 58.3, "mean_absolute_difference_in_changes_between_members_as_percent_of_their_mean_size": 8.3}}}, {"quantity": "shift from free HfCp(NMe2)3's C bonded to H, 2 C and Hf, in eV", "methods_and_checks": ["Plane-wave PAW DFT in VASP 6.6.1, as the difference of total energies with and without a core hole, corrected on a surface for the hole's periodic images. Each functional takes the same structure, which r²SCAN+rVV10 in our DFT code relaxed, mostly from a learned potential's proposal. Each element's binding energies are tied to one measured line, so the functionals' agreement on their size shows little, and it's their changes between members that test them. The runs have a frozen core, and on our test molecules r²SCAN's 2p shifts of Al, Si, P and S were on average 6 to 7% larger than all-electron PySCF's, by up to 0.6 eV, and some metals' were off by as large a share or more. A small shift whose initial- and final-state parts nearly cancel can be off by a larger one. A member with unlike atoms of an element gives the sort that its note names. Unless the quantity names an element, that atom can be of another element from one member to the next, as the one that binds comes first. Outside metals each face has its own zero, its vacuum level, so a change of binding energy between faces includes that of their potentials, and spectra wouldn't show it as it stands. Members can differ in their site and coverage, and their own records have the known errors."], "members": [{"member": "Mo(110), with half a layer of O in threefold hollows (2×1)", "note": "1s of C in C9H17HfN2, bonded to H, 2 C and Hf; counted from free HfCp(NMe2)3's C bonded to H, 2 C and Hf; its sort is unchecked against measurements", "r²SCAN": -0.04, "RPBE": -0.16, "PBEsol": -0.01}, {"member": "TiN(111), with a full layer of O in the places of the next N, and H on one O in three", "note": "1s of C in C11H24HfN3 (which has no bond to the surface), bonded to H, 2 C and Hf; counted from free HfCp(NMe2)3's C bonded to H, 2 C and Hf; its own record has a doubt; its sort is unchecked against measurements. With a hole in every cell the work function is under 2 eV, so the species probably draws too many electrons.", "r²SCAN": -0.57, "RPBE": -0.7, "PBEsol": -0.57}, {"member": "amorphous SiO₂ with 4.1 OH per nm²", "note": "1s of C in C11H24HfN3, bonded to H, 2 C and Hf; counted from free HfCp(NMe2)3's C bonded to H, 2 C and Hf; its sort is unchecked against measurements", "r²SCAN": 0.24, "HSE06": 0.25, "PBEsol": 0.21}], "agreement": {"margin": 0.1, "all methods": {"on_each_member's_sign": {"agree": 2, "disagree": 0, "too_close_to_tell": 1}, "on_each_pair's_order": {"agree": 3, "disagree": 0}}, "PBEsol against r²SCAN": {"on_each_member's_sign": {"agree": 2, "disagree": 0, "too_close_to_tell": 1}, "on_each_pair's_order": {"agree": 3, "disagree": 0}, "mean_difference": 0.0, "mean_absolute_difference_as_percent_of_the_mean_size": 7.1, "mean_absolute_difference_in_changes_between_members_as_percent_of_their_mean_size": 7.4}, "RPBE against r²SCAN": {"on_each_member's_sign": {"agree": 1, "disagree": 0, "too_close_to_tell": 1}, "on_each_pair's_order": {"agree": 1, "disagree": 0}, "mean_difference": -0.125, "mean_absolute_difference_as_percent_of_the_mean_size": 41.0, "mean_absolute_difference_in_changes_between_members_as_percent_of_their_mean_size": 1.9}}}, {"quantity": "shift from the substrate's own line, of a surface atom that the species has changed, in eV", "methods_and_checks": ["Plane-wave PAW DFT in VASP 6.6.1, as the difference of total energies with and without a core hole, corrected on a surface for the hole's periodic images. Each functional takes the same structure, which r²SCAN+rVV10 in our DFT code relaxed, mostly from a learned potential's proposal. Each element's binding energies are tied to one measured line, so the functionals' agreement on their size shows little, and it's their changes between members that test them. The runs have a frozen core, and on our test molecules r²SCAN's 2p shifts of Al, Si, P and S were on average 6 to 7% larger than all-electron PySCF's, by up to 0.6 eV, and some metals' were off by as large a share or more. A small shift whose initial- and final-state parts nearly cancel can be off by a larger one. A member with unlike atoms of an element gives the sort that its note names. Unless the quantity names an element, that atom can be of another element from one member to the next, as the one that binds comes first. Outside metals each face has its own zero, its vacuum level, so a change of binding energy between faces includes that of their potentials, and spectra wouldn't show it as it stands. Members can differ in their site and coverage, and their own records have the known errors."], "members": [{"member": "Mo(110), with half a layer of O in threefold hollows (2×1)", "note": "3d5/2 of surface Mo bonded to O and 10 Mo, and to N of the species; its sort is unchecked against measurements", "r²SCAN": 0.3, "RPBE": 0.25, "PBEsol": 0.24}, {"member": "amorphous SiO₂ with 4.1 OH per nm²", "note": "1s of surface O bonded to Si, and to Hf of the species; its sort is unchecked against measurements", "r²SCAN": -1.91, "HSE06": -1.91, "PBEsol": -1.83}], "agreement": {"margin": 0.1, "all methods": {"on_each_member's_sign": {"agree": 2, "disagree": 0}, "on_each_pair's_order": {"agree": 1, "disagree": 0}}, "PBEsol against r²SCAN": {"on_each_member's_sign": {"agree": 2, "disagree": 0}, "on_each_pair's_order": {"agree": 1, "disagree": 0}, "mean_difference": 0.01, "mean_absolute_difference_as_percent_of_the_mean_size": 6.3, "mean_absolute_difference_in_changes_between_members_as_percent_of_their_mean_size": 6.3}}}]}